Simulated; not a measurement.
{"formula": "Sr3(SeO3)2I2", "space_group": "C2", "property": "spin–orbit splittings at the band edges", "method": {"name": "r²SCAN with spin–orbit coupling", "program": "dft", "known_error": "In our tests on 11 semiconductors with no atom heavier than tellurium, r²SCAN's split-off energies were typically 5% under the measured ones (in Carrier and Wei, arXiv:cond-mat/0403409), while its gaps are usually too narrow, and its spin splittings have had only one test against measurement (Sakano et al., arXiv:1205.3005)."}, "notes": ["The bands, and so the gap, were made self-consistent with spin–orbit coupling, with no atom moved.", "Coordinates of k are in the reciprocal axes of the conventional cell.", "The remaining notes are on the crystal's structure and ground state.", "The gap in r²SCAN is typically 20 to 30% too narrow, by our tests.", "With spin–orbit coupling a gap in r²SCAN is usually too narrow, so it needn't be nearer the real one than the gap without."], "caution": "Some of these results are doubtful; see the notes after them.", "values": {"r²SCAN_gap_without_the_coupling_eV": 4.44, "r²SCAN_gap_with_the_coupling_eV": 4.31, "valence_top_at": "Γ", "conduction_bottom_at": "near k = (1, 0.31, −0.5)", "valence_spin_splitting_meV": 0, "valence_spin_splitting_coefficient_α_eV_Å": 0.06, "conduction_spin_splitting_meV": 14}, "structure": {"cell": {"a": 13.251, "b": 5.703, "c": 7.424, "beta": 94.01}, "sites": [["Sr", "2a", 0, 0, 0], ["Sr", "4c", 0.2114, 0.5476, 0.1864], ["Se", "4c", 0.0959, 0.5458, 0.7633], ["I", "4c", 0.1445, 0.0592, 0.3994], ["O", "4c", 0.0247, 0.5938, 0.1939], ["O", "4c", 0.1328, 0.3082, 0.8966], ["O", "4c", 0.153, 0.7674, 0.895]], "relaxed_in": "r²SCAN", "starting_structure": "a guess, made by putting other elements into another crystal's structure, and relaxing or resizing it with learned potentials"}, "ground_state": {"method": "r²SCAN", "program": "dft", "energy_above_hull_meV_per_atom": 0, "magnetic_order": "none"}, "notes_on_the_results": {"notes": ["Without the coupling, the valence edge at Γ has three levels within 746 meV. With it, the second pair of levels there lies 493 meV lower than the first, and the third 885 meV lower. The closest fit to one threefold level has a split-off energy of 375 meV. That doesn't count as a value, since levels so far apart may be unrelated, and fit by chance.", "Without the coupling, the conduction edge isn't a threefold level that lies clear of the other bands, so it gets no split-off energy.", "Spins at the valence edge: the band's two branches lie within 1 meV of each other. Near Γ they part by 2αk, with a linear coefficient α of 0.06 eV Å roughly along [2 0 3] and next to nothing across it. The spins keep mostly to one axis, roughly along [0 0 1]. Their component along it makes up 99% of their squared length, with each direction of k weighted by its splitting squared. Rashba's pattern makes up 37% of the spins' squared length, with the same weights.", "Spins at the conduction edge: the band's two branches lie 14 meV apart, with their spins along [0 1 0]. The edge is a valley away from the k-points at which time reversal makes them meet, so it has no linear coefficient."]}, "run_times": {"this_property": ["r²SCAN+SOC single point with band energies (13 atoms, 36 k-points, with a search for the band edges over many further k-points): 53 s on 16 vCPUs (Intel Xeon)."]}}